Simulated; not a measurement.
{"formula": "U3Si", "space_group": "I4/mcm", "property": "relaxed structure and ground state", "method": {"name": "AM05", "program": "VASP 6.6.1", "in_general": "The crystal is relaxed with density functional theory in VASP, a plane-wave PAW code, using AM05, a GGA functional, with spin. DFT starts from a learned potential's guess (PET-MAD or PET-OMat) where that lies near the starting structure, and from the starting structure too where the guess goes far. A few collinear magnetic orders are tried wherever a moment survives, and the relaxation keeps the starting symmetry unless such an order lowers it. All this is at 0 K, for perfectly ordered crystals, without zero-point energy, spin–orbit coupling, a Hubbard U or long-range dispersion forces. VASP gives the energies, forces and stresses, and our own optimiser moves the atoms and the cell, with the stress corrected for the finite cutoff.", "caveats": ["Spin–orbit coupling, which is left out, splits the 5f bands of uranium, and DFT can miss strong correlation in them, so the real states at the Fermi level may be quite different."]}, "notes": ["Uranium has no stable isotope, so this crystal is radioactive."], "values": {"volume_Å3_per_atom": 18.18, "density_g_per_cm3": 16.94, "formation_energy_eV_per_atom": -0.258, "band_gap_eV": 0.0, "magnetic_order": "none"}, "structure": {"cell": {"a": 5.883, "c": 8.406}, "sites": [["U", "4b", 0, 0.5, 0.25], ["U", "8h", 0.219, 0.719, 0], ["Si", "4a", 0, 0, 0.25]], "relaxed_in": "AM05", "starting_structure": "a measured one from the Crystallography Open Database", "before_relaxation": {"space_group": "I4/mcm", "cell": {"a": 6.033, "c": 8.69}, "sites": [["U", "4b", 0, 0.5, 0.25], ["U", "8h", 0.226, 0.726, 0], ["Si", "4a", 0, 0, 0.25]]}}, "measured": ["Measured at an unlisted temperature: a = 6.033 Å and c = 8.690 Å (Kimmel and Nadiv, Acta Crystallographica B 31, 1351, 1975; COD 2106537). The relaxed volume is 8.0% smaller. In the measured cell, the relaxed fractional coordinates put every atom within 0.06 Å of its measured place."], "notes_on_the_results": {"notes": ["Relaxed U₃Si: space group I4/mcm, 8 atoms in the primitive cell, 18.18 Å³ per atom, 16.94 g/cm³", "Neighbours: U1 has 8 U (4 at 2.78 and 4 at 3.14 Å) and 4 Si at 2.94 Å [cuboctahedron]. U2 has 9 U (8 at 2.78 to 3.14 and 1 at 3.64 Å) and 4 Si at 2.97 Å. Si has 12 U (4 at 2.94 and 8 at 2.97 Å) [cuboctahedron].", "Formation energy: −0.258 eV per atom, from α-U (space group Cmcm) and Si (space group Fd-3m).", "Magnetism: no moments. No lower state came from starting with parallel spins.", "Band gap (AM05): none, so it is a metal. The density of states at the Fermi level, averaged over about 0.1 eV, is 2.04 per eV per atom. Spin–orbit coupling, which is left out, splits the 5f bands of uranium, and DFT can miss strong correlation in them, so the real states at the Fermi level may be quite different."]}, "run_times": {"this_calculation": ["VASP, AM05 single point, 4 runs (8 atoms): from 37 s (3×3×3 k-mesh, spin-polarised, light settings) to 60 s (200 k-points, spin-polarised, light settings) on 16 vCPUs, summing to 3.2 min.", "The learned potential PET-OMat, finite-difference Hessian to precondition DFT's relaxation, 2 runs (8 atoms): 10 to 14 s each on 4 vCPUs (AMD EPYC).", "VASP, AM05 relaxation, 2 runs (8 atoms): 2.2 min (7×7×7 k-mesh, 3 steps) and 3.2 min (5×5×5 k-mesh, 5 steps) on 16 vCPUs (Intel Xeon).", "VASP, AM05 single point with band energies (8 atoms, 7×7×7 k-mesh, bands at 94 k-points): 79 s on 16 vCPUs (Intel Xeon).", "Together these used 2.7 vCPU-hours."]}}